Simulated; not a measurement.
{"defect": "a regular Si atom, as a place where a carrier may trap itself", "place": "5.5 Å into the amorphous SiO₂ from interface 1, amorphous InGaZnO₄ under amorphous SiO₂", "stack": "amorphous SiO₂ on amorphous InGaZnO₄ (model 2)", "series": ["regular sites of one stack as traps, in a stack of amorphous SiO₂ on amorphous InGaZnO₄ (model 2)"], "model": "The clean cell has 245 atoms and is 11.0 × 11.0 Å in the plane. It repeats 14 Å of amorphous InGaZnO₄ and 13 Å of amorphous SiO₂, with no vacuum. The periodic stack has 14 Å of amorphous InGaZnO₄ and 13 Å of amorphous SiO₂, with two abrupt interfaces and no hydrogen. Both glasses were melted and quenched together, with walls to keep their cations from mixing, on the learned potential NEP89, and then annealed on the learned potential PET-MAD, while a restraint kept the layers from polarising along the normal. This one was chosen from 8 that r²SCAN relaxed, by their energies, gaps, built-in fields and odd coordinations. r²SCAN aged it by keeping whichever of 280 local disturbances lowered it, and relaxed its atoms and its period at a fixed area. It is one model of many possible local structures.", "method": "Plane-wave PAW DFT in our DFT code, with waves that fade out about a cutoff of 510 eV and end at 561, the one k-point (¼, ¼, ¼) and 0.01 eV of Gaussian smearing. The meta-GGA r²SCAN and the screened hybrid HSE06 each relaxed all the atoms, at a fixed lattice. The learned potential PET-MAD, which knows no charge, relaxed 40 starts near this site and proposed 8 forms. Rough neutral single points, and then the relaxed states' orbitals, suggested which charges could be stable with the Fermi level between about -1.2 and 4.2 eV on HSE06's scale below. No charge past ±4 was tried, nor past ±2 in a cell that differs from the clean one only by an O atom or an added H. r²SCAN relaxed the likeliest forms, and some that were built by rule, with the charge 0 or −1. In each charge that it held, it also relaxed any new form among the lowest two that another learned potential found from those forms and 32 or more distortions. That search had two rounds, whose starts and forms are counted together, repeats included. The second had more and other distortions, and handed up to twice as many forms to r²SCAN. HSE06 relaxed the lowest of them and further starts, with the charge 0 or −1. Each charge's lowest state was then solved again, in every functional, with a free spin and a search for lower electronic states. A charge counts only if it stays at the defect. Its periodic images are removed by this study's own solution of Komsa and Pasquarello's model, with a Gaussian charge and a fitted dipole between layers of calculated permittivity, lined up at the far atoms. As a check, HSE06 relaxed each state again in a cell of twice the area, without that search. A layer's band edges are calculated apart, in the same functional on a k-mesh, and lined up by the potential at its inner atoms. They are the bulk material's, and lack a thin layer's confinement, though a monolayer's are those of the lone sheet. A crystal's have r²SCAN's shift from spin–orbit coupling, which nothing else has, and a glass's lie in the tails of its bands. No energy has vibrations or temperature.", "known_errors": "Against 10 measured levels of dangling bonds at Si and SiC under SiO₂, HSE06 was 0.58 eV off on average (28% of the gap). That failed our check, as it did no better between like cases than predicting no change. On Si its +1/0 levels were on average 0.31 eV too low (28%), and its 0/−1 levels 0.13 eV too high (12%). On SiC those of a C adatom over a second-layer C, which may not be the measured centre, were 2.01 eV too high (62%). Against 46 measured levels of main-group defects in bulk crystals, placed in the middle of such stacks' channels, HSE06 gave a value for 43, and was 0.13 eV off on average (7% of the gap). That missed our marks, but beat predicting no change between like cases. Against 24 measured levels of transition metals placed likewise, HSE06 was 0.18 eV off on average (13% of the gap). That passed our check. Against 9 measured levels in insulators, which are less surely assigned, HSE06 gave a value for 7, and was 0.54 eV off on average (8% of the insulator's calculated gap), mostly too low. That missed our marks, but beat predicting no change between like cases. Against 36 measured valence offsets at insulators, HSE06 was 0.73 eV off on average (36% of their size), mostly too low. That missed our marks, but beat predicting no change between like cases. HSE06's isotropic hyperfine couplings were a median of 22% from 9 measured ones. That missed our marks, but beat predicting no change between like cases. This stack's HSE06 barrier for holes from amorphous InGaZnO₄ into amorphous SiO₂, as a mean over its interfaces, is 0.48 eV (30%) under one laboratory's measurement. A 4×4 k-mesh moved r²SCAN's formation energies of seven defects by up to 0.03 eV (about 1%) in a stack on Si that is 12 Å wide, and a Si vacancy's by 0.18 eV (about 5%) in one of 11 Å. The search for forms had one round unless the method says two, and it can miss a lower one, above all in a glass. After one round, a harder search put some charge over 0.1 eV lower in r²SCAN in 18 of 70 random defects, by 0.55 eV on average (19% of those formation energies) and up to 1.3. After two, a third round did so in 8 of 50 others, by 0.47 eV on average (23% of those formation energies) and up to 1.0. A state with fewer than two unpaired electrons had our DFT code's light search for lower electronic states, and its standard one lowered none of 180 such states. In 139 defects, VASP's r²SCAN levels on the same structures differed by 0.02 eV on average (0.8% of the first layer's HSE06 gap).", "notes": ["The clean stack has this site as it stands, so the formation energies are only those of charging or reshaping it.", "None of the other charges that were tried gave HSE06 a deep level in that range. This cell can't show a shallow level.", "The defect may have further levels in its own layer's wider gap, since a charge whose orbital lies in the bands of amorphous InGaZnO₄ can't be kept on it here."], "conventions": "Edges, levels and orbitals count from each functional's own valence edge of amorphous InGaZnO₄, where that layer comes nearest to the defect. A formation energy has the Fermi level there. Atoms keep their numbers in the clean stack. The near atoms' places count from the defect's centre, with z across the layers. Each is at its periodic image nearest that, so a bond may cross the cell's edge. An IAO charge is an atom's charge in our DFT code's intrinsic atomic orbitals.", "the_site_in_the_clean_stack_in_HSE06": {"atoms": [{"atom": "Si172", "bonds_angstrom": ["O 1.628", "O 1.629", "O 1.630", "O 1.641"], "bond_angles_degrees": [103.8, 105.3, 105.8, 107.2, 110.8, 123.0], "iao_charge": 1.81}]}, "band_edges_eV": {"HSE06": {"amorphous InGaZnO₄": {"valence": 0.0, "conduction": 2.62}, "amorphous SiO₂": {"valence": -1.17, "conduction": 6.3}}, "HISS": {"amorphous InGaZnO₄": {"valence": 0.0, "conduction": 3.55}, "amorphous SiO₂": {"valence": -1.32, "conduction": 7.22}}, "TASK": {"amorphous InGaZnO₄": {"valence": 0.0, "conduction": 2.47}, "amorphous SiO₂": {"valence": -1.38, "conduction": 7.12}}, "r²SCAN": {"amorphous InGaZnO₄": {"valence": 0.0, "conduction": 1.51}, "amorphous SiO₂": {"valence": -1.14, "conduction": 5.22}}}, "lowest held charges as the Fermi level rises through the gap of amorphous InGaZnO₄": {"HSE06": ["0"], "HISS": ["0"], "TASK": ["0"], "r²SCAN": ["0"]}, "charge_states": [{"charge": "0", "formation_energy_eV": {"HSE06": 0.0, "HISS": 0.0, "r²SCAN": 0.0}, "in_HSE06": {"net_spin_moment_mu_B": 0, "atoms": [{"atom": "Si172", "bonds_angstrom": {"O91": 1.627, "O200": 1.629, "O140": 1.63, "O203": 1.641}, "bond_angles_degrees": [103.8, 105.3, 105.8, 107.2, 110.8, 123.0], "iao_charge": 1.81, "iao_charge_in_the_clean_stack": 1.81}], "largest_move_of_a_host_atom_angstrom": {"within 5 Å": 0.0, "beyond": 0.0}, "included_correction_for_periodic_images_eV": 0.0, "near_atoms_angstrom": {"Si172": [0.0, 0.0, 0.0], "O91": [1.11, -0.54, 1.06], "O200": [-0.93, 1.08, 0.78], "O140": [0.89, 0.73, -1.15], "O203": [-0.99, -1.27, -0.31], "O229": [-1.04, -1.07, 2.26], "Si147": [-1.46, 0.54, 2.22], "Si167": [-1.57, -2.06, 1.03], "Si143": [2.16, 1.72, -0.77], "Si169": [2.7, -0.46, 0.95], "O244": [3.04, 1.02, 0.4], "O116": [1.55, 3.13, -0.29], "O97": [3.12, -1.6, -0.12], "O104": [-1.7, 0.71, -3.05], "O130": [1.26, -3.53, 0.21], "O117": [-0.82, 1.47, 3.37], "O190": [1.12, 2.83, 2.23]}}, "change of HSE06's formation energy in a cell of twice the area, eV": 0.0}], "charges_tried_and_not_held": {"HSE06": {"−1": "an electron lay in the stack's own empty states, wholly or in part"}, "r²SCAN": {"−1": "an electron lay in the stack's own empty states, wholly or in part"}}, "run_times": ["r²SCAN relaxation in our DFT code, 4 runs (245 atoms): 60 to 701 s each on 16 vCPUs (AMD EPYC, Intel Xeon).", "search of the defect's forms with the learned potential PET-MAD, 2 runs (245 atoms): 190 to 298 s each on 16 vCPUs (AMD EPYC).", "r²SCAN single point with a search for lower states in our DFT code, 2 runs (245 atoms): 119 to 146 s each on 16 vCPUs (AMD EPYC).", "r²SCAN rough single points on the proposed forms in our DFT code (245 atoms): 174 s on 16 vCPUs (Intel Xeon).", "relaxations with a learned potential, and not DFT, 2 runs (245 atoms): 8 to 10 s each on one shared H100.", "HSE06 relaxation in our DFT code, 2 runs (245 atoms): 271 to 499 s each on 16 vCPUs (AMD EPYC, Intel Xeon).", "HSE06 single point with a search for lower states in our DFT code (245 atoms): 36 s on one H200.", "HSE06 relaxation in our DFT code (245 atoms): 1,546 s on 32 vCPUs (AMD EPYC 9755).", "HSE06 single point with a search for lower states in our DFT code (245 atoms): 663 s on 32 vCPUs (AMD EPYC).", "HISS single point with a search for lower states in our DFT code (245 atoms): 712 s on 32 vCPUs (AMD EPYC).", "HISS single point with a search for lower states in our DFT code (245 atoms): 61 s on one H200.", "TASK single point with a search for lower states in our DFT code, 2 runs (245 atoms): 170 to 234 s each on 16 vCPUs (AMD EPYC, AMD EPYC 9755).", "HSE06 relaxation in our DFT code (490 atoms): 28 s on one H200.", "HSE06 relaxation in our DFT code (490 atoms): 30 s on one H100."]}